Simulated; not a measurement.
{"formula": "SrMgNiGe2", "space_group": "I-4m2", "property": "plasma frequency and Fermi velocity", "method": {"name": "r²SCAN", "program": "The DFT code and BoltzTraP2 26.3.1", "known_error": "In our tests on 28 metals, its plasma frequencies missed the measured ones by 13% in the median and were mostly too high, most of all in the magnets Fe and FeSn, at 1.7 and 2.6 times the measured."}, "notes": ["BoltzTraP2 interpolated the bands from 187 irreducible k-points. The sums over the Fermi surface are at 300 K, without spin–orbit coupling. The plasma frequency is Drude's, unscreened. All electrons are taken to have one mean free path λ, which isn't calculated. Correlations that make electrons heavier are left out."], "structure": {"cell": {"a": 4.262, "c": 10.918}, "sites": [["Sr", "2a", 0, 0, 0], ["Mg", "2c", 0, 0.5, 0.25], ["Ni", "2d", 0, 0.5, 0.75], ["Ge", "4e", 0, 0, 0.3819]], "relaxed_in": "r²SCAN", "starting_structure": "a calculated one from the Open Quantum Materials Database"}, "values": {"plasma_frequency_eV": 4.15, "rms_fermi_velocity_1e5_m_per_s": 5.41, "resistivity_times_mean_free_path_1e-16_ohm_m2": 16.0, "lowest_plasma_frequency_eV": 4.1, "highest_plasma_frequency_eV": 4.24, "resistivity_times_mean_free_path_along_best_axis_1e-16_ohm_m2": 15.0, "resistivity_times_mean_free_path_along_worst_axis_1e-16_ohm_m2": 16.6}, "ground_state": {"method": "r²SCAN", "program": "dft", "energy_above_hull_meV_per_atom": 89, "magnetic_order": "none"}, "notes_on_the_results": {"notes": ["The plasma frequency is 4.10 eV in the ab plane and 4.24 along c, with a root mean square of 4.15. On their own k-mesh, these sums have 0.45 states per eV and atom at the Fermi level.", "The resistivity times λ is 16.6 × 10⁻¹⁶ Ω m² in the ab plane and 15.0 along c, with a harmonic mean of 16.0."]}, "run_times": {"this_property": ["r²SCAN single point with band energies, 3 runs (5 atoms, 512 k-points): from 12 s (bands at 89 k-points) to 51 s (bands at 320 k-points) on 4 vCPUs, summing to 80 s.", "BoltzTraP2, band interpolation and Boltzmann transport, 2 runs (5 atoms, 3 bands): 5 s (89 irreducible k-points) and 5 s (187 irreducible k-points) on 4 vCPUs (Intel Xeon).", "Together these used 6.0 vCPU-minutes."]}}